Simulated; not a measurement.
{"formula": "KV2O4(IO3)3", "space_group": "Ima2", "property": "the gap in a hybrid whose share of exact exchange follows the crystal's screening", "method": {"name": "a dielectric-dependent hybrid, starting from the crystal as relaxed in r²SCAN", "program": "dft", "run_in": "DD-r²SCANH with spin–orbit coupling", "in_general": "DD-r²SCANH is r²SCAN with a share 1/ε∞ of exact exchange at every range. Elements beyond Ni bring spin–orbit coupling, except beside some lanthanides. Zero-point motion, narrowing wide gaps by up to 1 eV, is omitted. Allowing for both, over 39 solids (Riemelmoser et al., 2026, Nat. Commun. 17, 8323) its mean error was 0.1 eV for gaps under 4.5 eV and 0.4 above. HSE06 rivals it only below 2 eV. The DFT code gives the permittivity and the levels, and our own scripts find the band edges among them.", "caveats": ["This hybrid has no fitted number, but its authors chose r²SCAN as its base by agreement with measured band gaps, and this crystal may have been among those compared."]}, "notes": ["The DFT code calculated the crystal as relaxed in r²SCAN, with no atom moved, in the dielectric-dependent hybrid DD-r²SCANH, which here is r²SCAN with 21.4% exact exchange at every range."], "caution": "Some of these results are doubtful; see the notes after them.", "structure": {"cell": {"a": 13.806, "b": 10.267, "c": 8.093}, "sites": [["K", "4b", 0.25, 0.1064, 0.0047], ["V", "8c", 0.129, 0.017, 0.4594], ["I", "4b", 0.25, 0.7199, 0.2141], ["I", "8c", 0.0113, 0.2457, 0.2268], ["O", "4a", 0, 0, 0.5043], ["O", "4b", 0.25, 0.5191, 0.8795], ["O", "4b", 0.25, 0.6525, 0.4179], ["O", "8c", 0.0408, 0.1581, 0.9037], ["O", "8c", 0.1005, 0.11, 0.2551], ["O", "8c", 0.0973, 0.6597, 0.7982], ["O", "8c", 0.1496, 0.6175, 0.1309], ["O", "8c", 0.1531, 0.141, 0.5743]], "relaxed_in": "r²SCAN", "starting_structure": "a measured one from the Crystallography Open Database"}, "values": {"band_gap_by_DD-r²SCANH_in_eV": 3.42, "excess_of_the_least_direct_gap_over_the_band_gap_by_DD-r²SCANH_in_eV": 0.01, "electronic_permittivity_by_r²SCAN": 4.66}, "notes_on_the_results": {"notes": ["That share is the inverse of the electronic permittivity, which by perturbation theory in r²SCAN is 4.66, the mean of the principal values 3.97, 3.99 and 6.03. One share is a rough description of screening that differs so much by direction.", "Band gap in DD-r²SCANH, with spin–orbit coupling: 3.42 eV, indirect, from a point near k = (0.83, 0, 0) to the zone-boundary point k = (1, 0, 0). At their nearest, the two edges' k-points lie 0.08 Å⁻¹ apart. The least direct gap is 3.43 eV, at the zone-boundary point k = (1, 0, 0). Without the coupling the band gap is 3.43 eV. The change that the coupling makes was found on a coarser k-mesh. Here k is in the reciprocal axes of the conventional cell."]}, "run_times": {"this_calculation": ["r²SCAN DFPT permittivity and Born charges with their ground state (38 atoms, 32 k-points, further k-points of its own for the field's response): 68 s on 16 vCPUs (AMD EPYC).", "r²SCAN-based global hybrid single point with band energies (38 atoms, 3×3×3 k-mesh, bands at 6 k-points): 3.1 min on 32 vCPUs (AMD EPYC).", "r²SCAN-based global hybrid single point with band energies (38 atoms, 2×2×2 k-mesh, bands at 2 k-points): 1.9 min on 16 vCPUs (AMD EPYC).", "r²SCAN+SOC single point with band energies (38 atoms, 16 k-points, with a search for the band edges over many further k-points): 83 s on 16 vCPUs (AMD EPYC).", "r²SCAN-based global hybrid+SOC single point with band energies (38 atoms, 2×2×2 k-mesh, bands at 1 k-point): 15 min on 32 vCPUs (AMD EPYC).", "Together these used 11 vCPU-hours."]}}